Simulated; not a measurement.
{"formula": "In2SnSe5", "space_group": "P1", "property": "second-order optical susceptibility", "method": {"name": "r²SCAN perturbation theory to third order, for the electrons at low frequency with the ions held, on the structure from r²SCAN+rVV10", "program": "The DFT code, with our own scripts for the figures over directions", "known_error": "In our tests on CdTe, ZnGeP₂, GaAs and ZnO, whose gaps in r²SCAN are under 1.5 eV, the largest entries were 1.2, 1.2, 1.35 and 3.2 times those measured with infrared light (ZnO's by Zu et al., arXiv:2304.14532), and a smaller entry was far rougher."}, "notes": ["The response has local fields but no excitons, and keeps r²SCAN's own gap, which is about 1.3 eV on its k-mesh, though a mesh can miss the band edges.", "d is half of χ⁽²⁾, in Voigt's notation with x along a and y in the plane of a and b. Symmetry, and Kleinman's at low frequency, gives the entries that aren't listed, and all change sign in the inverted crystal.", "A powder's d is Kurtz and Perry's root mean square over orientations, which ignores phase matching. The largest d is a size, without its sign.", "Where a cation has a lone pair, as Pb, Bi and Sn can, r²SCAN can greatly overstate the polar distortion, as it did in PbTiO₃ and Sn₂P₂S₆.", "The values leave out spin–orbit coupling.", "The remaining notes are on the crystal's structure and ground state.", "The gap in r²SCAN+rVV10 is typically 20 to 30% too narrow, by our tests."], "structure": {"cell": {"a": 6.569, "b": 6.496, "c": 6.997, "alpha": 70.4, "beta": 70.43, "gamma": 69.76}, "sites": [["In", "1a", 0, 0, 0], ["In", "1a", 0.4419, 0.3858, 0.8248], ["Sn", "1a", 1.0078, 0.5874, 0.5747], ["Se", "1a", 0.0105, 0.6144, 0.9385], ["Se", "1a", 0.2162, 0.8541, 0.2907], ["Se", "1a", 0.2765, 0.1749, 0.6564], ["Se", "1a", 0.6005, 0.213, 0.1382], ["Se", "1a", 0.6604, 0.6114, 0.4888]], "relaxed_in": "r²SCAN+rVV10", "starting_structure": "a calculated one from the Alexandria database"}, "values": {"powder_d_pm_per_V": 53.8, "largest_d_with_pump_and_harmonic_polarised_alike_pm_per_V": 116, "light_polarised_for_that_d": "at θ = 47° from z and φ = −143° from x", "d_pm_per_V": {"d11": -42.6, "d31": -41.6, "d13": 37.1, "d16": 32.4, "d23": 30.6, "d22": -24.2, "d14": -21.2, "d32": -15.9, "d12": 8.7, "d33": -5.69}, "refractive_indices_for_light_polarised": {"at θ = 65° from z and φ = 96° from x": 2.334, "at θ = 32° from z and φ = −124° from x": 2.62, "at θ = 72° from z and φ = −3° from x": 2.753}, "miller_ratio_pm_per_V": 0.301}, "ground_state": {"method": "r²SCAN+rVV10", "program": "dft", "energy_above_hull_meV_per_atom": 112, "magnetic_order": "none"}, "notes_on_the_results": {"notes": ["Miller's ratio is the powder's d over the cube of the mean linear susceptibility. The run bounds its own numerical error at 0.08 pm/V in an entry of d."]}, "run_times": {"this_property": ["r²SCAN DFPT Raman tensors and χ⁽²⁾ with their ground state (8 atoms, 4×4×4 k-mesh, 7×7×7 k-mesh for the density and further k-points of its own for the field's response): 19 min on 16 vCPUs (Intel Xeon)."]}}